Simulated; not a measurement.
{"formula": "HfOsP", "space_group": "P-62m", "property": "plasma frequency and Fermi velocity", "method": {"name": "r²SCAN", "program": "The DFT code and BoltzTraP2 26.3.1", "known_error": "In our tests on 28 metals, its plasma frequencies missed the measured ones by 13% in the median and were mostly too high, most of all in the magnets Fe and FeSn, at 1.7 and 2.6 times the measured."}, "notes": ["BoltzTraP2 interpolated the bands from 144 irreducible k-points. The sums over the Fermi surface are at 300 K, without spin–orbit coupling. The plasma frequency is Drude's, unscreened. All electrons are taken to have one mean free path λ, which isn't calculated. Correlations that make electrons heavier are left out.", "The remaining notes are on the crystal's structure and ground state.", "A real form can lie above another if it is made at high pressure or temperature. DFT can also misrank two forms, as r²SCAN puts rutile above anatase, and hcp Co above bcc."], "caution": "The crystal's structure or ground state is in some doubt; see the notes after the results.", "values": {"plasma_frequency_eV": 3.21, "rms_fermi_velocity_1e5_m_per_s": 2.92, "resistivity_times_mean_free_path_1e-16_ohm_m2": 16.0, "lowest_plasma_frequency_eV": 2.18, "highest_plasma_frequency_eV": 4.62, "resistivity_times_mean_free_path_along_best_axis_1e-16_ohm_m2": 8.15, "resistivity_times_mean_free_path_along_worst_axis_1e-16_ohm_m2": 30.8}, "structure": {"cell": {"a": 6.382, "c": 3.835}, "sites": [["Hf", "3f", 0.417, 0, 0], ["Os", "3g", 0.7517, 0, 0.5], ["P", "1a", 0, 0, 0], ["P", "2d", "1/3", "2/3", 0.5]], "relaxed_in": "r²SCAN", "starting_structure": "a calculated one from the Materials Project"}, "ground_state": {"method": "r²SCAN", "program": "dft", "energy_above_hull_meV_per_atom": 15, "magnetic_order": "none"}, "notes_on_the_results": {"notes": ["The plasma frequency is 2.18 eV in the ab plane and 4.62 along c, with a root mean square of 3.21. On their own k-mesh, these sums have 0.69 states per eV and atom at the Fermi level.", "The resistivity times λ is 30.8 × 10⁻¹⁶ Ω m² in the ab plane and 8.15 along c, with a harmonic mean of 16.0.", "The remaining notes are on the crystal's structure and ground state.", "The crystal lies 15 meV per atom above another structure of this formula, one built by analogy with a form of ZrOsP, in space group Pnma."]}, "run_times": {"this_property": ["r²SCAN single point with band energies, 2 runs (9 atoms, 360 k-points): 44 s (bands at 70 k-points) and 59 s (bands at 144 k-points) on 4 vCPUs (AMD EPYC).", "r²SCAN single point with band energies (9 atoms, 360 k-points, bands at 320 k-points): 17 s on 16 vCPUs (AMD EPYC).", "BoltzTraP2, band interpolation and Boltzmann transport, 2 runs (9 atoms, 5 bands): 4 s (70 irreducible k-points) and 4 s (144 irreducible k-points) on 4 vCPUs (AMD EPYC).", "Together these used 12 vCPU-minutes."]}}